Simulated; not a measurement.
{"series": "The ions of Si(NH2)₂₋ₙ(OMe)ₙ, in the gas", "what_changes": "the number of NH2 ligands that OMe replaces, n", "about": "These values are gathered from the members' own records, and the series may have further members that aren't given here. A pair of members is compared in the methods that have both. The methods disagree on it if two put it in opposite orders, each by more than any stated margin, and it's otherwise too close to tell if one is within that margin. Signs are counted likewise. A percentage is null where the mean size is within the margin. Agreement between methods doesn't show that they're right.", "quantities": [{"quantity": "the vertical ionisation energy, in eV", "methods_and_checks": ["Single points in PySCF, in a triple-zeta basis with diffuse functions (quadruple zeta for CCSD(T)), on ωB97X-D3(BJ) structures, with a shared spin–orbit shift and, unless the value is vertical, zero-point energy. A member may never have been made. The check that follows covers only the members that are marked as within it. On 58 measured vertical ionisation energies of main-group molecules (all closed-shell, and mostly halides, hydrides and organics), ωB97M-V is off by a mean of 0.14 eV (1.3%), which passes the limit of 3% that was set beforehand, as do its trends."], "members": [{"member": "Si(NH2)2", "ωB97M-V": 8.83, "PBE0-D3(BJ)": 8.66, "r²SCAN-D4": 8.53, "B2GP-PLYP-D3(BJ)": 8.71, "CCSD(T)": 8.84}, {"member": "Si(NH2)(OMe)", "ωB97M-V": 8.93, "PBE0-D3(BJ)": 8.75, "r²SCAN-D4": 8.61, "B2GP-PLYP-D3(BJ)": 8.81, "CCSD(T)": 8.95}, {"member": "Si(OMe)2", "ωB97M-V": 9.24, "PBE0-D3(BJ)": 9.05, "r²SCAN-D4": 8.9, "B2GP-PLYP-D3(BJ)": 9.09, "CCSD(T)": 9.25}], "agreement": {"margin": 0.05, "all methods": {"on_each_member's_sign": {"agree": 3, "disagree": 0}, "on_each_pair's_order": {"agree": 3, "disagree": 0}}, "PBE0-D3(BJ) against ωB97M-V": {"on_each_member's_sign": {"agree": 3, "disagree": 0}, "on_each_pair's_order": {"agree": 3, "disagree": 0}, "mean_difference": -0.18, "mean_absolute_difference_as_percent_of_the_mean_size": 2.0, "mean_absolute_difference_in_changes_between_members_as_percent_of_their_mean_size": 4.9}, "r²SCAN-D4 against ωB97M-V": {"on_each_member's_sign": {"agree": 3, "disagree": 0}, "on_each_pair's_order": {"agree": 3, "disagree": 0}, "mean_difference": -0.32, "mean_absolute_difference_as_percent_of_the_mean_size": 3.6, "mean_absolute_difference_in_changes_between_members_as_percent_of_their_mean_size": 9.8}, "B2GP-PLYP-D3(BJ) against ωB97M-V": {"on_each_member's_sign": {"agree": 3, "disagree": 0}, "on_each_pair's_order": {"agree": 3, "disagree": 0}, "mean_difference": -0.13, "mean_absolute_difference_as_percent_of_the_mean_size": 1.4, "mean_absolute_difference_in_changes_between_members_as_percent_of_their_mean_size": 7.3}, "CCSD(T) against ωB97M-V": {"on_each_member's_sign": {"agree": 3, "disagree": 0}, "on_each_pair's_order": {"agree": 3, "disagree": 0}, "mean_difference": 0.0133, "mean_absolute_difference_as_percent_of_the_mean_size": 0.1, "mean_absolute_difference_in_changes_between_members_as_percent_of_their_mean_size": 2.4}}}, {"quantity": "the adiabatic ionisation energy, in eV", "methods_and_checks": ["Single points in PySCF, in a triple-zeta basis with diffuse functions (quadruple zeta for CCSD(T)), on ωB97X-D3(BJ) structures, with a shared spin–orbit shift and, unless the value is vertical, zero-point energy. A member may never have been made. Each ion has the lowest form that any start reached. Other isomers weren't searched for, and may lie lower. The check that follows covers only the members that are marked as within it. On 34 measured adiabatic ionisation energies of main-group molecules (mostly small hydrides, halides and alkyls, and none of Ga, In, Sn or Zn), ωB97M-V is off by a mean of 0.16 eV (1.6%), which passes the limit of 3% that was set beforehand, as do its trends."], "members": [{"member": "Si(NH2)2", "ωB97M-V": 8.28, "PBE0-D3(BJ)": 8.08, "r²SCAN-D4": 7.97, "B2GP-PLYP-D3(BJ)": 8.13, "CCSD(T)": 8.28}, {"member": "Si(NH2)(OMe)", "ωB97M-V": 8.39, "PBE0-D3(BJ)": 8.21, "r²SCAN-D4": 8.08, "B2GP-PLYP-D3(BJ)": 8.23, "CCSD(T)": 8.39}, {"member": "Si(OMe)2", "ωB97M-V": 8.6, "PBE0-D3(BJ)": 8.42, "r²SCAN-D4": 8.27, "B2GP-PLYP-D3(BJ)": 8.43, "CCSD(T)": 8.6}], "agreement": {"margin": 0.05, "all methods": {"on_each_member's_sign": {"agree": 3, "disagree": 0}, "on_each_pair's_order": {"agree": 3, "disagree": 0}}, "PBE0-D3(BJ) against ωB97M-V": {"on_each_member's_sign": {"agree": 3, "disagree": 0}, "on_each_pair's_order": {"agree": 3, "disagree": 0}, "mean_difference": -0.187, "mean_absolute_difference_as_percent_of_the_mean_size": 2.2, "mean_absolute_difference_in_changes_between_members_as_percent_of_their_mean_size": 6.2}, "r²SCAN-D4 against ωB97M-V": {"on_each_member's_sign": {"agree": 3, "disagree": 0}, "on_each_pair's_order": {"agree": 3, "disagree": 0}, "mean_difference": -0.317, "mean_absolute_difference_as_percent_of_the_mean_size": 3.8, "mean_absolute_difference_in_changes_between_members_as_percent_of_their_mean_size": 6.3}, "B2GP-PLYP-D3(BJ) against ωB97M-V": {"on_each_member's_sign": {"agree": 3, "disagree": 0}, "on_each_pair's_order": {"agree": 3, "disagree": 0}, "mean_difference": -0.16, "mean_absolute_difference_as_percent_of_the_mean_size": 1.9, "mean_absolute_difference_in_changes_between_members_as_percent_of_their_mean_size": 6.3}, "CCSD(T) against ωB97M-V": {"on_each_member's_sign": {"agree": 3, "disagree": 0}, "on_each_pair's_order": {"agree": 3, "disagree": 0}, "mean_difference": 0.0, "mean_absolute_difference_as_percent_of_the_mean_size": 0.0, "mean_absolute_difference_in_changes_between_members_as_percent_of_their_mean_size": 0.0}}}, {"quantity": "the peak of the total cross section for ionisation by electrons, in Å²", "methods_and_checks": ["The binary-encounter-Bethe (BEB) model, on PySCF's Hartree–Fock orbitals with its threshold moved to DFT's ionisation energy, or on G₀W₀'s levels from ωB97X-D3(BJ). Both have core potentials beyond Ne. On 13 measured peak cross sections of main-group molecules (etchants, CO2 and halides of Si, Ga, Ge and Sn), BEB on Hartree–Fock's levels is off by a mean of 1.54 Å² (20.6%), and it misses the limits that were set beforehand (20% in values, 50% in their differences, and 85% of those with the right sign). On those 13, BEB on G₀W₀'s levels is off by 22.7%, and misses the limits too. On 7 more (alcohols, oxides of nitrogen and C2H2), which are too few to judge, the two are off by 12.5% and 20.6%, or 16.1% and 19.5% with a rough value for SiMe4."], "members": [{"member": "Si(NH2)2", "BEB on Hartree–Fock's levels": 8.48, "BEB on G₀W₀'s levels": 9.29}, {"member": "Si(NH2)(OMe)", "BEB on Hartree–Fock's levels": 9.9, "BEB on G₀W₀'s levels": 11.0}, {"member": "Si(OMe)2", "BEB on Hartree–Fock's levels": 11.3, "BEB on G₀W₀'s levels": 12.7}], "agreement": {"BEB on G₀W₀'s levels against BEB on Hartree–Fock's levels": {"on_each_member's_sign": {"agree": 3, "disagree": 0}, "on_each_pair's_order": {"agree": 3, "disagree": 0}, "mean_difference": 1.1, "mean_absolute_difference_as_percent_of_the_mean_size": 11.2, "mean_absolute_difference_in_changes_between_members_as_percent_of_their_mean_size": 20.9}}}, {"quantity": "the mean static electronic polarisability, in Å³", "methods_and_checks": ["ωB97M-V without its VV10 term, in PySCF, with all electrons in x2c-TZVPPall and diffuse functions. The polarisability is the electronic part alone, from the dipole in small static fields. The check that follows covers only the members that are marked as within it. On 16 measured polarisabilities (of hydrides, halides, three metallocenes and OsO4), ωB97M-V is off by a mean of 0.31 Å³ (3.6%), which passes the limit of 6% that was set beforehand, as do its trends."], "members": [{"member": "Si(NH2)2", "ωB97M-V": 7.67}, {"member": "Si(NH2)(OMe)", "ωB97M-V": 8.72}, {"member": "Si(OMe)2", "ωB97M-V": 9.55}]}]}